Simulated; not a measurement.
{"formula": "Ca5CuO6", "space_group": "C2/m", "property": "electric field gradients and quadrupole couplings", "method": {"name": "r²SCAN+U (U = 3 eV on Cu)", "program": "dft", "known_error": "In our tests on 74 crystals, none a known magnet or with a U, 83 quadrupole couplings lay typically 10% from the measured ones, but small ones can be far off, and in four salts with nearly degenerate d orbitals Fe's Mössbauer splittings were mostly 1.6 to 3 times too large."}, "notes": ["The gradients are for atoms at rest. Vzz is the tensor's principal value of largest size. A coupling is the size of eQVzz/h, for the isotope's tabulated quadrupole moment Q (Stone, IAEA, INDC(NDS)-0833, 2021). A site's number counts its element's sites in the structure's order.", "The gradients are those of the magnetic state, whose order, uneven filling of the orbitals or slight distortion can give a site a gradient or an asymmetry that the structure's symmetry forbids. Where it makes a site's atoms differ, the largest is given. An NQR line leaves out the hyperfine field of that order, which would split it.", "The remaining notes are on the crystal's structure and ground state.", "In our tests on ten oxides and oxychlorides of divalent Cu, the gap in r²SCAN with a U missed measured ones by 0.4 eV on average, and was from 1.0 too narrow to 0.4 too wide.", "r²SCAN+U can choose the wrong magnetic order, or give one to a crystal that really has none."], "caution": "The crystal's structure or ground state is in some doubt; see the notes after the results.", "structure": {"cell": {"a": 5.714, "b": 10.104, "c": 5.705, "beta": 107.72}, "sites": [["Ca", "2a", 0, 0, 0], ["Ca", "4g", 0, 0.3359, 0], ["Ca", "4h", 0, 0.1696, 0.5], ["Cu", "2d", 0, 0.5, 0.5], ["O", "4i", 0.2743, 0, 0.7229], ["O", "8j", 0.2435, 0.1659, 0.2433]], "relaxed_in": "r²SCAN+U (U = 3 eV on Cu)", "starting_structure": "a calculated one from the Alexandria database"}, "values": {"sites": {"Ca1": {"Vzz_1e21_V_per_m2": 5.38, "asymmetry": 0.03, "isotope": "43Ca", "quadrupole_coupling_size_MHz": 5.31, "highest_NQR_line_MHz": 1.14}, "Ca2": {"Vzz_1e21_V_per_m2": -2.47, "asymmetry": 0.14, "isotope": "43Ca", "quadrupole_coupling_size_MHz": 2.44, "highest_NQR_line_MHz": 0.521}, "Ca3": {"Vzz_1e21_V_per_m2": -2.59, "asymmetry": 0.1, "isotope": "43Ca", "quadrupole_coupling_size_MHz": 2.55, "highest_NQR_line_MHz": 0.547}, "Cu": {"Vzz_1e21_V_per_m2": 20.3, "asymmetry": 0.04, "Vzz_axis": "towards a neighbouring O", "isotope": "63Cu", "quadrupole_coupling_size_MHz": 108, "highest_NQR_line_MHz": 53.9}, "O1": {"Vzz_1e21_V_per_m2": 6.99, "asymmetry": 0.01, "isotope": "17O", "quadrupole_coupling_size_MHz": 4.33, "highest_NQR_line_MHz": 1.3}, "O2": {"Vzz_1e21_V_per_m2": 3.4, "asymmetry": 0.5, "isotope": "17O", "quadrupole_coupling_size_MHz": 2.11, "highest_NQR_line_MHz": 0.605}}}, "ground_state": {"method": "r²SCAN+U", "program": "dft", "energy_above_hull_meV_per_atom": 79, "magnetic_order": "antiferromagnetic"}, "notes_on_the_results": {"notes": ["By Löwdin's projections, Cu's d orbitals hold 9.31 electrons, and dxy + dx²−y² − (dxz + dyz)/2 − dz² is +0.65, with z along the axis of Vzz. These counts move charge from anions to cations, so they compare only between sites with like neighbours, and to about 0.03 electron. A positive imbalance makes Vzz more positive, but uneven p orbitals, which aren't counted, often outweigh it.", "The remaining notes are on the crystal's structure and ground state.", "The electrons with a U may settle in several states, and this is the lowest that a search found in this cell."]}, "run_times": {"this_property": ["r²SCAN+U single point with electric field gradients (24 atoms, 147 k-points, spin-polarised): 42 s on 16 vCPUs (AMD EPYC).", "r²SCAN+U single point (24 atoms, 147 k-points, spin-polarised): 54 s on 16 vCPUs (AMD EPYC).", "Together these used 26 vCPU-minutes."]}}